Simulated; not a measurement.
{"fragment": "CH2CO", "formula": "C2H2O", "face": "MnP-type RhSi(011)", "about": "Part of a network of reactions for the thermal atomic layer deposition of RhSi on itself. The slab was cut from the crystal at rev-vdW-DF2's lattice (a = 5.570, b = 3.107, c = 6.393 Å), and is 7.0 Å thick, with its lowest 50% of atoms held and Si outermost. In rev-vdW-DF2 it had the lowest surface energy of 38 endings of 9 low-index faces that aren't polar, each in its smallest cell, at chemical potentials midway between those of the film's equilibria with its two neighbouring solids. In rev-vdW-DF2's tests of this slab with Cl, CO and an adatom, a finer k-mesh than the energies' moved an energy of adsorption by up to 0.02 eV (1.2%), and more held layers by 0.05 eV (3.8%), where the percentages are of those energies' mean size. The film is taken to be this form of the crystal, though it may grow in another, or be amorphous.", "method": "Plane-wave PAW DFT. rev-vdW-DF2 made the structures and vibrations, from starts that learned potentials proposed, and r²SCAN+rVV10, optB88-vdW and RPBE are single points on those structures. optB88-vdW is close kin to rev-vdW-DF2, so their agreement shows little, and RPBE has no dispersion, so it binds large fragments too weakly. A star marks what is adsorbed. Each fragment is alone in its cell on a clean face, where a film that grows is crowded and rough. Energies are electronic, with no zero-point energy unless they say so. The slab is Rh48Si48, with its lowest 48 atoms held, in a cell of 1.58 nm² by 22.5 Å, with a dipole correction. Its k-mesh is 2×2 shifted for structures and 2×2 shifted for energies, which are extrapolated from a Gaussian smearing of 0.2 eV. Each energy had a search for lower electronic states. rev-vdW-DF2's also tested for a magnet, and the other methods have spin only where it found one. Free molecules and solids were relaxed in rev-vdW-DF2 too, in cells and meshes of their own, and each method has one cutoff for them and the slab. Atoms count as bonded within 1.22 times the sum of their covalent radii plus 0.1 Å, and hollows of different stacking aren't told apart. Wavenumbers are with the slab held still, so by the reduced mass the stretch of a bond to one of its atoms is too low, by up to about half where that atom is much the lighter.", "search": "The learned potential PET-MAD relaxed 112 starts, which were made by docking it at random sites. It then tried 64 changes to the lowest. Another learned potential relaxed 144 more starts. DFT relaxed 5 of the proposed structures.", "known_errors": ["Against 9 binding energies of H, O and small molecules on Ru, Rh and Ir, derived from measurements, the mean absolute error was 0.33 eV (29% of the mean size) in rev-vdW-DF2, 0.49 (43%) in r²SCAN+rVV10, 0.33 (29%) in optB88-vdW and 0.29 (25%) in RPBE. In rev-vdW-DF2, all of them were too strong. RPBE's error is mostly that of NH₃ and two alkanes, which it binds too weakly or not at all. In rev-vdW-DF2, 7 differences between them of over 0.2 eV (0.61 on average) were 25% off, and 100% had the right sign. So rev-vdW-DF2 missed our pass mark (0.2 eV and 25%, with differences under 50% off and 85% right in sign). Trends between faces are barely tested. No measured case had a halogen, a precursor or a large ligand, or was on Mo or a compound.", "A random 75 early fragments were searched again, about three times as hard and from another seed. In rev-vdW-DF2 that found a state over 0.1 eV lower (3% of a mean formation energy) in 6 of them, by at most 0.8 eV. The larger ones among them had had about 50 to 65 starts on PET-MAD, where later ones have 112."], "adsorption_energy_eV": {"reaction": "CH2CO(g) → CH2CO*", "rev-vdW-DF2": -1.69, "r²SCAN+rVV10": -1.94, "optB88-vdW": -1.63, "RPBE": -0.87, "range": "1.07 eV, 70% of their mean size (0.31 eV without RPBE)", "signs": "agree"}, "formation_energy_eV": {"reaction": "2 CH4(g) + H2O(g) → CH2CO* + 4 H2(g)", "rev-vdW-DF2": 2.17, "r²SCAN+rVV10": 2.35, "optB88-vdW": 2.15, "RPBE": 3.08, "range": "0.93 eV, 38% of their mean size (0.20 eV without RPBE)", "signs": "agree"}, "desorption": {"about": "Whole, by detailed balance with an ideal gas, assuming that every collision sticks with no barrier, on 15 sites a nm². It may react sooner. The adsorbate's atoms vibrate harmonically on a rigid slab, with imaginary modes and those under 50 cm⁻¹ raised to that, which understates the entropy of what is loosely bound.", "°C": [200, 300, 400], "rev-vdW-DF2_zero_point_change_on_adsorbing_eV": 0.09, "free_energy_of_adsorption_at_10_Pa_eV": {"rev-vdW-DF2": [-0.29, -0.01, 0.28], "r²SCAN+rVV10": [-0.54, -0.25, 0.03], "optB88-vdW": [-0.22, 0.06, 0.34], "RPBE": [0.54, 0.82, 1.1]}, "log10_rate_constant_per_s": {"rev-vdW-DF2": [1.0, 4.0, 6.1], "r²SCAN+rVV10": [-1.6, 1.8, 4.2], "optB88-vdW": [1.7, 4.6, 6.6], "RPBE": [9.8, 11.2, 12.2], "range": [11.4, 9.4, 8.0], "range_without_RPBE": [3.3, 2.8, 2.4]}}, "in_rev-vdW-DF2": {"bonded": "C to 1 Si; C to 1 Rh and 2 Si; O to 1 Si", "bonds_to_the_slab_Å": {"C1–Si(s)": [2.05], "C4–Rh(s)": [2.02], "C4–Si(s)": [2.35, 2.4], "O5–Si(s)": [1.79]}, "own_bonds_Å": {"C1–H2": 1.1, "C1–H3": 1.1, "C1–C4": 1.45, "C4–O5": 1.32}, "bader_charge_e": -1.13, "bader_charges_e": {"C1": -0.46, "H2": 0.06, "H3": 0.06, "C4": 0.5, "O5": -1.28}, "work_function_eV": {"clean": 4.84, "with_it": 4.73}, "d_band_centre_of_the_bonded_atoms_when_clean_eV": -2.05, "largest_move_of_a_slab_atom_Å": 0.2, "wavenumbers_cm-1": "161 188 259 367 420 502 630 728 931 961 1106 1245 1388 2959 3040", "poses_and_their_eV_above_it_on_the_structures_mesh": [["C to 1 Si; C to 1 Rh and 2 Si; O to 1 Si", 0.0], ["C to 1 Rh; C to 1 Rh and 1 Si; O to 1 Si", 0.04], ["C to 1 Si; C to 1 Rh and 2 Si; O to 1 Si", 0.15], ["C to 1 Rh and 1 Si; O to 1 Si", 0.28]], "structure_Å": "C1 0.00 0.00 1.94; H2 -0.16 1.09 1.98; H3 0.35 -0.43 2.89; C4 -1.00 -0.76 1.22; O5 -1.36 -1.94 1.70; Si(s) 1.07 -0.14 0.20; Rh(s) -1.19 -0.50 -0.77; Si(s) -1.45 -2.78 0.12"}, "run_times": ["a search for a fragment's poses with the learned potential PET-MAD (101 atoms): 349 s on 16 vCPUs (AMD EPYC).", "relaxations with a learned potential, and not DFT (101 atoms): 20 s on one shared H100.", "rev-vdW-DF2 relaxation of a slab, 6 runs (96 to 101 atoms): 34 to 366 s each on 16 vCPUs (AMD EPYC, Intel Xeon).", "rev-vdW-DF2 single point on a slab, with a search for lower electronic states, 3 runs (96 to 101 atoms): 20 to 609 s each on 16 vCPUs (AMD EPYC, Intel Xeon).", "r²SCAN+rVV10 single point on a slab, with a search for lower electronic states, 2 runs (96 to 101 atoms): 98 to 372 s each on 16 vCPUs (AMD EPYC, Intel Xeon).", "optB88-vdW single point on a slab, with a search for lower electronic states, 2 runs (96 to 101 atoms): 34 to 44 s each on 16 vCPUs (AMD EPYC).", "RPBE single point on a slab, with a search for lower electronic states, 2 runs (96 to 101 atoms): 19 to 27 s each on 16 vCPUs (AMD EPYC).", "rev-vdW-DF2 force constants of an adsorbate by finite differences in the DFT code (101 atoms): 731 s on 16 vCPUs (AMD EPYC)."]}